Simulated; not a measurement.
{"formula": "Sr4RhCl3", "space_group": "P2/c", "property": "band gap", "method": {"name": "HSE06, without phonons or spin–orbit coupling", "program": "dft", "known_error": "In our tests HSE06 closed several narrow gaps, of up to 0.3 eV, and an optical one of 0.75 eV. A zero can also be false where the real crystal has a lower symmetry."}, "notes": ["The calculation keeps the crystal's symmetry, so it could miss a gap that needs orbitals or charges to order, or atoms to pair."], "caution": "The crystal's structure or ground state is in some doubt; see the notes after the results.", "values": {"band_gap_eV": 0.0}, "structure": {"cell": {"a": 7.43, "b": 9.303, "c": 7.411, "beta": 107.52}, "sites": [["Sr", "4g", 0.2332, 0.0973, 0.4909], ["Sr", "4g", 0.2298, 0.3474, 0.9644], ["Rh", "2e", 0, 0.88, 0.25], ["Cl", "2e", 0, 0.4041, 0.25], ["Cl", "2f", 0.5, 0.1709, 0.25], ["Cl", "2f", 0.5, 0.5575, 0.25]], "relaxed_in": "r²SCAN+rVV10", "starting_structure": "a guess, made by putting other elements into a known structure and scaling its cell"}, "ground_state": {"method": "r²SCAN+rVV10", "program": "dft", "energy_above_hull_meV_per_atom": 80, "band_gap_eV": 0.0, "magnetic_order": "none"}, "notes_on_the_results": {"notes": ["The bands touch, cross or nearly do, so any gap is under 0.05 eV.", "The band edges aren't followed once the gap has closed, so how far the bands overlap or have crossed is unknown.", "The remaining notes are on the crystal's structure and ground state.", "The crystal's relaxation moved far from the starting structure.", "The ground state's bands, in r²SCAN+rVV10, touch or overlap only slightly, and that functional can close a real gap."]}, "run_times": {"this_property": ["HSE06 single point with band energies (16 atoms, 45 k-points, bands at 10 k-points): 48 s on 32 vCPUs (Intel Xeon).", "HSE06 single point (16 atoms, 45 k-points): 27 s on 32 vCPUs (Intel Xeon).", "Together these used 40 vCPU-minutes."]}}